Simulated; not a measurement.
{"formula": "RuIr8", "space_group": "I4/mmm", "property": "relaxed structure and formation energy", "method": {"name": "r²SCAN", "program": "dft", "known_error": "On alloys and other crystals with few anions or none in our tests, it missed measured formation enthalpies by 0.05 eV per atom and volumes by 1.5% on average. Its competing phases and elements may have used any of our builds. Put on one zero, their energies agreed within 0.13 meV per atom in nine of ten, but about one magnetic run in fifty ended in another state."}, "notes": ["A learned potential took the relaxation's first steps, and DFT finished it. No distortion of lower symmetry was looked for, except any that an order of spins or orbitals brings, so the crystal may be unstable against one.", "The values with spin–orbit coupling rest on a further run, with no atom moved. All the others leave it out.", "The hull is built from a list of measured and predicted phases of these elements, in the same method. Most of those were relaxed by a learned potential and then loosely by DFT, which in a few left the potential's cell as it was.", "In our tests the cohesive energies of 22 transition metals missed by 0.4 eV per atom on average, and a compound carries its elements' errors in proportion.", "The states at the Fermi level are averaged over about 0.1 eV.", "A label such as Ir1 counts that element's sites, in the structure's order.", "The formation energy is relative to hcp Ru and fcc Ir.", "Our list of phases has no other structure of this formula, so none was compared."], "structure": {"cell": {"a": 8.14, "c": 3.836}, "sites": [["Ru", "2a", 0, 0, 0], ["Ir", "8h", 0.3352, 0.3352, 0], ["Ir", "8i", 0.332, 0, 0]], "relaxed_in": "r²SCAN", "before_relaxation": {"source": "a calculated one from the Alexandria database", "space_group": "I4/mmm", "cell": {"a": 8.198, "c": 3.867}, "sites": [["Ru", "2a", 0, 0, 0], ["Ir", "8h", 0.3349, 0.3349, 0], ["Ir", "8i", 0.3321, 0, 0]]}}, "values": {"formation_energy_eV_per_atom": -0.03, "energy_above_hull_meV_per_atom": 0, "cohesive_energy_eV_per_atom": 7.06, "band_gap_eV": 0.0, "states_at_fermi_level_per_eV_per_atom": 0.72, "unenhanced_sommerfeld_coefficient_mJ_per_K2_per_mol_of_atoms": 1.69, "density_g_per_cm3": 21.41, "volume_Å3_per_atom": 14.12, "magnetic_order": "none", "formation_energy_with_spin_orbit_eV_per_atom": -0.039, "band_gap_with_spin_orbit_eV": 0.0, "states_at_fermi_level_with_spin_orbit_per_eV_per_atom": 0.77, "dimensions_of_bonding": 3, "is_polar": false, "nearest_neighbours_Å": {"Ir–Ir": 2.68, "Ru–Ir": 2.7}, "neighbours": {"Ru": "12 Ir at 2.70 Å [cuboctahedron]", "Ir1": "10 Ir at 2.68 to 2.74 Å and 2 Ru at 2.70 Å [cuboctahedron]", "Ir2": "1 Ru at 2.70 Å and 11 Ir at 2.71 to 2.74 Å [cuboctahedron]"}, "shortest_distances_of_other_pairs_Å": {"Ru–Ru": 3.84}, "lowest_mixture_of_other_formulas": [{"formula": "RuIr5", "space_group": "Cmmm", "share_of_atoms": 0.667, "formation_energy_eV_per_atom": -0.038, "structure_is_from": "Alexandria"}, {"formula": "Ir", "share_of_atoms": 0.333}], "energy_above_that_mixture_meV_per_atom": -5}, "notes_on_the_results": {"notes": ["The relaxed crystal is itself among the listed phases, one from Alexandria.", "No lower state came from starting with parallel or opposed spins."]}, "run_times": {"relaxation_and_ground_state": ["The learned potential PET-MAD, first guess at the structure, which DFT may not use (9 atoms): 13 s on 4 vCPUs (AMD EPYC).", "r²SCAN single point, 8 runs: from 8 s (9 atoms, 320 k-points, light settings) to 34 s (18 atoms, 160 k-points, spin-polarised, light settings) on 4 vCPUs (AMD EPYC), summing to 2.0 min.", "r²SCAN single point, 2 runs (18 atoms, spin-polarised, light settings): 15 s (160 k-points) and 20 s (180 k-points) on 16 vCPUs (AMD EPYC).", "r²SCAN relaxation (9 atoms, 320 k-points, 5 steps): 16 s on 4 vCPUs (AMD EPYC).", "r²SCAN single point with band energies (9 atoms, 360 k-points, bands at 159 k-points): 20 s on 4 vCPUs (AMD EPYC).", "r²SCAN single point with density of states (9 atoms, 192 k-points, 1,536-point k-mesh for the density of states): 16 s on 4 vCPUs (AMD EPYC).", "r²SCAN+SOC single point with density of states (9 atoms, 192 k-points, 1,536-point k-mesh for the density of states): 17 s on 16 vCPUs (AMD EPYC).", "Together these used 26 vCPU-minutes."]}}